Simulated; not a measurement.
{"formula": "MgTiCoPt", "space_group": "F-43m", "property": "plasma frequency and Fermi velocity", "method": {"name": "r²SCAN", "program": "The DFT code and BoltzTraP2 26.3.1", "known_error": "In our tests on 28 metals, its plasma frequencies missed the measured ones by 13% in the median and were mostly too high, most of all in the magnets Fe and FeSn, at 1.7 and 2.6 times the measured."}, "notes": ["BoltzTraP2 interpolated the bands from 168 irreducible k-points. The sums over the Fermi surface are at 300 K, without spin–orbit coupling. The plasma frequency is Drude's, unscreened. All electrons are taken to have one mean free path λ, which isn't calculated. Correlations that make electrons heavier are left out.", "These are the figures of the magnetic order that is given, and can change much with that order.", "The remaining notes are on the crystal's structure and ground state.", "r²SCAN puts the magnetic metals Cr, Fe and Co too low in energy beside many of their compounds, so one that has been made can seem unstable, most of all where that element is among its competing phases.", "r²SCAN can give a metal moments that are too large, or that the real one lacks, and can choose the wrong order."], "values": {"plasma_frequency_eV": 3.48, "rms_fermi_velocity_1e5_m_per_s": 4.54, "resistivity_times_mean_free_path_1e-16_ohm_m2": 18.9}, "structure": {"cell": {"a": 6.153}, "sites": [["Mg", "4a", 0, 0, 0], ["Ti", "4b", 0.5, 0.5, 0.5], ["Co", "4c", 0.25, 0.25, 0.25], ["Pt", "4d", 0.75, 0.75, 0.75]], "relaxed_in": "r²SCAN", "starting_structure": "a calculated one from the Alexandria database"}, "ground_state": {"method": "r²SCAN", "program": "dft", "energy_above_hull_meV_per_atom": 37, "magnetic_order": "antiferromagnetic"}, "notes_on_the_results": {"notes": ["On their own k-mesh, these sums have 0.33 states per eV and atom at the Fermi level."]}, "run_times": {"this_property": ["r²SCAN single point with band energies, 3 runs (8 atoms, 2,048 k-points, spin-polarised): from 28 s (bands at 168 k-points) to 62 s (bands at 320 k-points) on 16 vCPUs, summing to 2.3 min.", "BoltzTraP2, band interpolation and Boltzmann transport, 2 runs (8 atoms, 14 bands): 5 s (75 irreducible k-points) and 5 s (168 irreducible k-points) on 4 vCPUs (AMD EPYC).", "Together these used 38 vCPU-minutes."]}}